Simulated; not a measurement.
{"formula": "BaBe(PO4)F", "space_group": "Cc", "property": "surface energy and band edges", "of": {"face": "(1 1 0)", "terminations": ["O, with Ba at 0.41 Å beneath it as cut", "BaO, with F at 0.40 Å beneath it as cut"]}, "method": {"name": "r²SCAN on a slab", "program": "dft"}, "notes": ["The cut breaks 11.8 Ba–O (2.76 to 2.90 Å), 4.7 Ba–F (2.85 to 3.02 Å) and 2.4 Be–O (1.62 Å) bonds per nm², for the two new faces together.", "The slab's two sides differ, so its energy and stress are their means, and any pair of numbers is in the order of the terminations.", "The slab is bare and stoichiometric. A learned potential (PET-OMat) chose its cut.", "The remaining notes are on the crystal's structure and ground state.", "The gap in r²SCAN is typically 20 to 30% too narrow, by our tests."], "caution": "Some of these results are doubtful; see the notes after them.", "structure": {"cell": {"a": 6.888, "b": 6.891, "c": 9.053, "beta": 111.98}, "sites": [["Ba", "4a", 0, 0.1255, 0], ["Be", "4a", 0.0933, 0.3831, 0.6643], ["P", "4a", 0.4303, 0.1362, 0.8349], ["O", "4a", 0.0075, 0.4354, 0.8029], ["O", "4a", 0.0871, 0.2067, 0.3406], ["O", "4a", 0.2148, 0.1767, 0.7023], ["O", "4a", 0.3985, 0.1256, 0.9951], ["F", "4a", 0.2468, 0.4558, 0.153]], "relaxed_in": "r²SCAN", "starting_structure": "a measured one from the Crystallography Open Database", "slab": {"atoms": 80, "thickness_A": 23.4, "surface_cell": {"a": 4.87, "b": 9.05, "gamma": 105.3}}}, "values": {"mean_surface_energy_J_per_m2": null, "ionisation_energy_eV": null, "electron_affinity_eV": null}, "ground_state": {"method": "r²SCAN", "program": "dft", "energy_above_hull_meV_per_atom": 0, "magnetic_order": "none"}, "notes_on_the_results": {"notes": ["Those differ slightly, which adds to the error of any difference between the runs, and can by itself fail a check.", "As cut, the slab has an electric field inside, from a polar cut or from charge that passes between its sides, and it wasn't relaxed. Another termination of this face needn't have one. Such a field tilts a slab's levels, and makes its energy depend on its thickness. So its figures are unreliable, and none is given as a value.", "The remaining notes are on the crystal's structure and ground state.", "The crystal's relaxation began in space group P1 with 16 atoms in the primitive cell, and ended within 0.03 Å of the higher symmetry of space group Cc."], "on_the_method": {"known_error": "None applies, since it gives no value."}}, "run_times": {"this_property": ["The learned potential PET-OMat, first guess at the structure, which DFT may not use (16 atoms): 18 s on 4 vCPUs (AMD EPYC).", "The learned potential PET-OMat, screening and relaxations of candidate slabs, 5 runs (at most 128 atoms): from 3.0 min (1 face) to 16 min (15 faces) on 16 vCPUs (AMD EPYC), summing to 37 min.", "r²SCAN relaxation in a fixed cell, 2 runs (6 k-points, cell with vacuum): 35 s (48 atoms, 6 steps) and 61 s (80 atoms, 9 steps) on 16 vCPUs (AMD EPYC).", "r²SCAN single point, 18 runs: from 6 s (32 atoms, 3×3×3 k-mesh) to 4.8 min (96 atoms, 64 k-points, cell with vacuum) on 16 vCPUs (AMD EPYC), summing to 29 min.", "r²SCAN single point, 4 runs (16 atoms): from 18 s (63 k-points) to 28 s (90 k-points) on 4 vCPUs (AMD EPYC), summing to 92 s.", "r²SCAN single point with band energies (80 atoms, 9 k-points, bands at 17 k-points, cell with vacuum): 80 s on 16 vCPUs (AMD EPYC).", "r²SCAN single point with band energies, 2 runs (16 atoms, bands at 1 k-point): 13 s (32 k-points) and 16 s (50 k-points) on 4 vCPUs (AMD EPYC).", "HSE06 single point with band energies (16 atoms, 32 k-points, bands at 3 k-points): 23 s on 16 vCPUs (AMD EPYC).", "HSE06 single point (48 atoms, 4 k-points, cell with vacuum): 50 s on 16 vCPUs (AMD EPYC).", "r²SCAN single point, 2 runs (48 atoms, cell with vacuum): 82 s (25 k-points) and 6.4 min (144 k-points) on 16 vCPUs (AMD EPYC).", "Together these used 21 vCPU-hours.", "These runs were for 7 cuts of its faces together."]}}